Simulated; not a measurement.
{"formula": "HfTaMo", "space_group": "Imma", "property": "Bader charges", "method": {"name": "r²SCAN, with Bader's analysis of the density", "program": "our DFT code", "known_error": "In our tests on over 100 crystals, our DFT code's and VASP's mean charges of an element differed by 0.01 e in the median, and by about 0.3 e at most, in perchlorates, where our DFT code's match a calculation with all the electrons."}, "notes": ["A Bader charge is not an oxidation state: in a salt it's usually smaller, and in an alloy it also counts how the atoms share the space.", "Our own script averages the atoms' charges, and gives any maximum of the density on a bond between two like atoms of a non-metal or metalloid to those atoms.", "Electrons between the atoms, as in an electride, count as an atom's unless the density has a maximum there.", "The values leave out spin–orbit coupling."], "structure": {"cell": {"a": 5.298, "b": 5.606, "c": 7.612}, "sites": [["Hf", "4e", 0, 0.25, 0.6239], ["Ta", "4a", 0, 0, 0], ["Mo", "4c", 0.25, 0.25, 0.25]], "relaxed_in": "r²SCAN", "starting_structure": "a calculated one from the Alexandria database"}, "values": {"mean_charges_e": {"Hf": 1.29, "Ta": -0.27, "Mo": -1.02}, "mean_basin_volumes_Å3": {"Hf": 15.8, "Ta": 19.8, "Mo": 21.0}}, "ground_state": {"method": "r²SCAN", "program": "our DFT code", "energy_above_hull_meV_per_atom": 13, "magnetic_order": "none"}, "run_times": {"this_property": ["Our DFT code, r²SCAN single point with Bader charges (6 atoms, 800 k-points): 30 s on 4 vCPUs (AMD EPYC)."]}}